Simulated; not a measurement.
{"formula": "NdMg12", "space_group": "I4/mmm", "property": "Bader charges", "method": {"name": "r²SCAN, with Bader's analysis of the density", "program": "our DFT code", "known_error": "In our tests on ten compounds of lanthanides with 4f in the core, our DFT code's charge on the lanthanide was 0.03 to 0.08 e higher than VASP's, and no other element's differed by more."}, "notes": ["Sites are numbered by element in the order of the structure's list, and are given only where an element's atoms differ by 0.05 e or more.", "A Bader charge is not an oxidation state: in a salt it's usually smaller, and in an alloy it also counts how the atoms share the space.", "Our own script averages the atoms' charges, and gives any maximum of the density on a bond between two like atoms of a non-metal or metalloid to those atoms.", "Electrons between the atoms, as in an electride, count as an atom's unless the density has a maximum there.", "The remaining notes are on the crystal's structure and ground state.", "Nd is calculated as trivalent, with its 4f electrons held in the core, so their moment and levels are left out. Its PAW file is pslibrary's, regenerated with an added f projector that was set by agreement with VASP."], "values": {"mean_charges_e": {"Nd": 1.11, "Mg": 0.62}, "charges_of_unlike_sites_e": {"Mg1": 0.75, "Mg2": 0.48, "Mg3": 0.64}, "mean_basin_volumes_Å3": {"Nd": 28.6, "Mg": 16.5}, "electrons_outside_the_atoms_per_formula_unit": 8.57}, "structure": {"cell": {"a": 10.266, "c": 5.89}, "sites": [["Nd", "2a", 0, 0, 0], ["Mg", "8f", 0.25, 0.25, 0.25], ["Mg", "8i", 0.3518, 0, 0], ["Mg", "8j", 0.2873, 0.5, 0]], "relaxed_in": "r²SCAN", "starting_structure": "a measured one from the Crystallography Open Database"}, "ground_state": {"method": "r²SCAN", "program": "our DFT code", "energy_above_hull_meV_per_atom": 0, "magnetic_order_without_4f_moments": "none"}, "notes_on_the_results": {"notes": ["The density has maxima away from the nuclei, whose 8.57 electrons per formula unit belong to no atom.", "The basins leave out 27% of the cell, where the density is under 0.001 electrons per bohr³ or belongs to no atom."]}, "run_times": {"this_property": ["Our DFT code, r²SCAN single point with Bader charges (13 atoms, 320 k-points): 72 s on 4 vCPUs (AMD EPYC)."]}}